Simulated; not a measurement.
{"formula": "BaCu4Ga2", "space_group": "I4/mcm", "property": "Bader charges", "method": {"name": "r²SCAN, with Bader's analysis of the density", "program": "our DFT code", "known_error": "In our tests on over 100 crystals, our DFT code's and VASP's mean charges of an element differed by 0.01 e in the median, and by about 0.3 e at most, in perchlorates, where our DFT code's match a calculation with all the electrons."}, "notes": ["A Bader charge is not an oxidation state: in a salt it's usually smaller, and in an alloy it also counts how the atoms share the space.", "Our own script averages the atoms' charges, and gives any maximum of the density on a bond between two like atoms of a non-metal or metalloid to those atoms.", "Electrons between the atoms, as in an electride, count as an atom's unless the density has a maximum there."], "values": {"mean_charges_e": {"Ba": 1.17, "Cu": -0.25, "Ga": -0.08}, "mean_basin_volumes_Å3": {"Ba": 24.7, "Cu": 14.8, "Ga": 17.8}}, "structure": {"cell": {"a": 8.01, "c": 7.446}, "sites": [["Ba", "4a", 0, 0, 0.25], ["Cu", "16l", 0.1352, 0.6352, 0.1614], ["Ga", "8h", 0.3423, 0.8423, 0]], "relaxed_in": "r²SCAN", "starting_structure": "a calculated one from the Alexandria database"}, "ground_state": {"method": "r²SCAN", "program": "our DFT code", "energy_above_hull_meV_per_atom": 73, "magnetic_order": "none"}, "run_times": {"this_property": ["Our DFT code, r²SCAN single point with Bader charges (14 atoms, 8×8×8 k-mesh): 88 s on 4 vCPUs (Intel Xeon)."]}}